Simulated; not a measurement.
{"material": "amorphous SiO₂/largely crystalline HfO₂ with an oxide layer of 75% Zr and 25% Sc", "family": "dipole layers between amorphous silica and largely crystalline hafnia", "design": {"dopant": "Zr", "codopant": "Sc", "share": 25}, "added_cations_1e14_per_cm2": {"Sc": 1.81, "Zr": 5.44}, "method": "Learned potentials made this structure. NEP89 quenched the two films, and PET-MAD relaxed them, and then, with every mass set to 25 u, melted the middle of the stack at 5000 K, held it at 3200 K for 4.5 ps, cooled it to 1400 K in 9 ps and then to 100 K, and relaxed it. r²SCAN at 500 eV (PAW, Γ point, dipole correction) then relaxed it for up to 12 steps, towards 0.12 eV/Å. Atoms tagged 0 stayed where the potentials put them, and those tagged 2 moved as one body. The undoped stacks' and crystalline oxides' values were calculated beforehand in the DFT code, with the same PAW files. A threshold shift is the vacuum step of a blank, which is the same stack with a layer of HfO₂, less this stack's.", "check_against_measurements": "This method missed its check: for six elements, differences between mean shifts were 0.32 V off, where 0.25 was allowed and predicting no change gives 0.44. That supports a large change's direction, and not its size. The other quantities are unchecked. Measured with Sc alone, in other stacks: −0.05 V for a whole film of its oxide, with fixed charge taken out (Adachi et al., ECS Transactions 11(4), 157, 2007). No measured shift was compared for Zr.", "limits": "There is no silicon channel, gate metal or fixed charge, and the layer was put at the interface by hand. The potentials have no explicit long-range electrostatics. PET-MAD's energies favour large dipoles more than r²SCAN's do, so it probably exaggerates differences between layers. The slab's free faces can set its gap. The melt's height is fixed by an assumed volume for each oxide, which the added thickness mostly repeats.", "note": "This is one small glass. Its step scatters from glass to glass by 0.6 to 1.2 V, depending on the layer, so only the mean of many is a prediction. A state's shares are as the DFT code divides it among the atoms, and another division would give other shares.", "zero_of_the_shifts": "The blank only adds HfO₂ to HfO₂, which should shift nothing, yet its vacuum step lies 0.26 ± 0.05 V from that of the stack with no layer, for an unknown cause. So the zero of these shifts is unsure by about that much, and those from the blank were mostly more negative than the measured ones. This layer's mean shift is negative from the blank and positive from the stack with no layer, so the calculation doesn't show which way it moves a threshold.", "threshold_shift_of_all_cells_V": {"mean": -0.095, "standard_error": 0.066, "cells": 127, "mean_from_the_stack_with_no_layer": 0.167}, "r2SCAN": {"vacuum_step_hafnia_less_silica_eV": -1.725, "slab_gap_eV": 4.243, "highest_filled_state_shares": {"Si": 0.02, "O": 0.95, "Hf": 0.01, "Zr": 0.01, "Sc": 0.0}, "lowest_empty_state_shares": {"Si": 0.0, "O": 0.39, "Hf": 0.57, "Zr": 0.03, "Sc": 0.01}, "threshold_shift_V": -0.188, "largest_force_left_eV_per_angstrom": 0.114, "dopants": {"Sc": {"effective_coordination_number": 4.79, "oxygen_bond_angstrom": 2.082, "share_of_its_oxygens_on_Si": 0.45, "share_of_its_oxygens_on_Hf": 0.36}, "Zr": {"effective_coordination_number": 5.29, "oxygen_bond_angstrom": 2.09, "share_of_its_oxygens_on_Si": 0.38, "share_of_its_oxygens_on_Hf": 0.5}}, "Si_O_Si_bridges": 42, "oxygens_on_one_Si": 12, "O_O_bonds": 0}, "structure_from_the_learned_potentials": {"cell_angstrom": [10.5, 10.5, 29.0], "elements": "Si Si O O O O Si Si O Si Si Si O O Si O O O O O Si Si Si O Si Si O O Si Si O Si O O O O O Si Si O O O O O O O O O O O Si O Si O O O Si O O O Si O O O O O O O O Si Si O O O O O O O O Hf Hf O Hf Hf O O Hf O O Hf Hf O O O Hf O O O O O O O Hf O O Hf Hf Hf Hf O O Hf Hf O O O Hf Hf O O O O O O Hf O O Hf Hf O O O O Hf O O Hf O O O Hf O Hf O O O Zr O O Zr O O O Sc Zr Sc O O O O O Zr Zr O Zr O O", "tags": "01010001011101111101010101100000111011110001101110110101101000011001101012222211222222211221121212121111111222211221222111212212121221111122111111111111111111111111111", "positions_angstrom": [[0.085, 1.847, 6.214], [0.995, 8.181, 9.306], [5.733, 1.923, 8.877], [7.704, 8.172, 15.035], [9.48, 2.924, 5.583], [9.494, 8.159, 6.154], [8.336, 3.964, 6.21], [3.677, 8.861, 14.357], [6.788, 7.422, 5.924], [4.14, 3.81, 11.319], [6.982, 2.181, 9.844], [5.364, 1.038, 11.889], [6.843, 3.628, 5.635], [6.228, 8.421, 12.091], [5.878, 8.899, 10.578], [2.852, 4.483, 11.967], [7.452, 8.931, 10.0], [3.21, 8.966, 12.812], [8.656, 5.58, 6.106], [1.786, 6.799, 12.407], [0.212, 9.227, 6.505], [9.53, 3.778, 11.69], [4.4, 2.756, 8.482], [7.012, 3.804, 9.883], [8.275, 7.118, 6.586], [8.353, 7.577, 9.738], [4.424, 4.954, 14.593], [4.267, 8.167, 5.143], [3.259, 9.254, 5.893], [3.869, 7.798, 8.261], [1.657, 8.867, 5.782], [5.261, 3.991, 5.896], [8.113, 4.51, 12.062], [7.53, 6.394, 10.508], [10.47, 7.788, 18.075], [4.216, 2.88, 5.271], [5.118, 10.35, 10.785], [10.414, 9.873, 14.153], [3.572, 6.025, 15.427], [3.766, 3.496, 9.76], [1.594, 2.156, 5.665], [10.28, 0.24, 6.018], [2.362, 7.375, 8.689], [4.878, 8.06, 9.561], [2.908, 7.488, 14.941], [8.092, 7.309, 8.206], [8.308, 1.544, 9.189], [6.811, 1.634, 11.376], [5.422, 4.833, 11.529], [3.715, 9.208, 7.464], [6.977, 4.951, 11.011], [1.676, 8.832, 10.627], [5.203, 6.975, 5.822], [2.3, 5.586, 16.332], [8.313, 3.641, 7.791], [0.619, 9.086, 12.958], [1.827, 8.388, 12.17], [0.012, 2.103, 7.816], [10.022, 7.581, 9.884], [4.516, 6.73, 7.262], [3.172, 1.799, 5.942], [5.078, 5.465, 5.196], [3.427, 1.845, 7.553], [0.204, 4.874, 11.802], [9.762, 3.403, 10.095], [3.462, 0.288, 5.386], [4.916, 3.97, 7.509], [5.23, 8.499, 14.59], [5.471, 0.427, 13.384], [9.313, 2.744, 8.684], [1.554, 5.202, 12.584], [0.502, 9.185, 8.124], [2.96, 2.327, 20.123], [4.358, 4.265, 22.044], [1.881, 2.51, 23.802], [4.69, 6.014, 23.856], [9.94, 2.507, 23.857], [1.881, 6.012, 23.803], [2.961, 4.293, 18.464], [6.367, 7.811, 16.417], [3.247, 9.511, 22.329], [7.13, 9.513, 23.801], [5.835, 7.76, 23.431], [0.584, 4.257, 23.432], [4.358, 0.762, 22.045], [1.83, 7.762, 21.843], [0.583, 7.758, 23.43], [5.744, 9.554, 20.045], [7.91, 8.043, 17.99], [0.586, 0.758, 23.432], [8.498, 9.51, 22.329], [7.309, 5.901, 16.644], [5.637, 5.956, 20.059], [9.61, 0.759, 22.044], [1.421, 4.278, 19.732], [7.08, 7.758, 21.843], [0.225, 0.607, 17.857], [1.881, 9.51, 23.802], [0.39, 9.527, 19.912], [7.132, 6.013, 23.803], [9.652, 2.718, 16.14], [2.954, 9.527, 20.182], [6.862, 4.303, 19.738], [1.992, 2.55, 16.269], [3.217, 10.192, 15.214], [1.448, 7.7, 19.742], [9.019, 5.963, 17.827], [3.247, 6.014, 22.329], [5.833, 0.761, 23.431], [4.689, 9.511, 23.856], [7.128, 2.51, 23.801], [4.323, 9.557, 18.569], [9.391, 9.531, 18.529], [9.941, 6.008, 23.854], [1.83, 4.261, 21.846], [8.181, 6.085, 19.942], [8.497, 2.508, 22.33], [8.498, 6.009, 22.329], [4.687, 2.514, 23.857], [8.193, 0.748, 18.251], [5.282, 0.862, 18.426], [2.681, 7.76, 18.082], [9.608, 4.257, 22.045], [8.143, 4.07, 18.165], [3.247, 2.513, 22.329], [7.08, 0.76, 21.845], [0.162, 4.233, 18.012], [5.832, 4.262, 23.432], [9.434, 2.479, 18.33], [7.078, 4.262, 21.846], [0.419, 5.994, 19.86], [1.83, 0.763, 21.844], [9.608, 7.76, 22.042], [6.814, 7.75, 19.809], [8.249, 9.452, 20.191], [2.93, 6.148, 20.22], [6.804, 0.854, 19.77], [7.236, 0.614, 15.17], [4.359, 7.763, 22.042], [9.94, 9.508, 23.856], [1.616, 0.716, 19.705], [10.188, 5.998, 16.173], [4.167, 6.013, 18.615], [2.825, 0.532, 18.013], [4.362, 2.311, 11.941], [4.753, 6.396, 16.5], [0.768, 4.135, 15.921], [0.401, 2.422, 19.77], [5.458, 4.378, 18.074], [5.986, 4.331, 15.885], [0.383, 9.125, 15.565], [5.408, 9.582, 16.796], [9.548, 2.595, 12.792], [5.328, 0.733, 15.592], [4.266, 2.632, 18.429], [1.122, 7.399, 16.432], [8.931, 10.198, 13.577], [7.279, 3.385, 14.804], [1.31, 4.683, 14.09], [5.682, 2.662, 19.959], [4.973, 2.56, 16.363], [8.682, 1.935, 14.506], [7.027, 9.373, 13.667], [5.325, 7.731, 18.425], [1.6, 0.673, 16.235], [8.226, 2.511, 20.171], [0.361, 0.891, 14.579]]}, "structure_after_r2SCAN": {"cell_angstrom": [10.5, 10.5, 29.0], "elements": "Si Si O O O O Si Si O Si Si Si O O Si O O O O O Si Si Si O Si Si O O Si Si O Si O O O O O Si Si O O O O O O O O O O O Si O Si O O O Si O O O Si O O O O O O O O Si Si O O O O O O O O Hf Hf O Hf Hf O O Hf O O Hf Hf O O O Hf O O O O O O O Hf O O Hf Hf Hf Hf O O Hf Hf O O O Hf Hf O O O O O O Hf O O Hf Hf O O O O Hf O O Hf O O O Hf O Hf O O O Zr O O Zr O O O Sc Zr Sc O O O O O Zr Zr O Zr O O", "tags": "01010001011101111101010101100000111011110001101110110101101000011001101012222211222222211221121212121111111222211221222111212212121221111122111111111111111111111111111", "positions_angstrom": [[0.085, 1.847, 6.214], [1.004, 8.188, 9.309], [5.733, 1.923, 8.877], [7.8, 8.165, 15.014], [9.48, 2.924, 5.583], [9.494, 8.159, 6.154], [8.336, 3.964, 6.21], [3.774, 8.854, 14.331], [6.788, 7.422, 5.924], [4.17, 3.78, 11.322], [6.991, 2.167, 9.831], [5.419, 1.01, 11.882], [6.843, 3.628, 5.635], [6.272, 8.392, 12.085], [5.9, 8.873, 10.575], [2.869, 4.392, 12.0], [7.47, 8.917, 10.0], [3.317, 8.944, 12.778], [8.656, 5.58, 6.106], [1.914, 6.768, 12.301], [0.212, 9.227, 6.505], [9.56, 3.781, 11.691], [4.4, 2.756, 8.482], [7.023, 3.786, 9.888], [8.275, 7.118, 6.586], [8.37, 7.564, 9.734], [4.531, 4.938, 14.623], [4.267, 8.167, 5.143], [3.259, 9.254, 5.893], [3.869, 7.798, 8.261], [1.657, 8.867, 5.782], [5.261, 3.991, 5.896], [8.134, 4.491, 12.063], [7.557, 6.371, 10.502], [10.591, 7.75, 18.131], [4.216, 2.88, 5.271], [5.144, 10.324, 10.79], [10.513, 9.831, 14.191], [3.674, 6.027, 15.432], [3.771, 3.48, 9.77], [1.594, 2.156, 5.665], [10.28, 0.24, 6.018], [2.362, 7.375, 8.689], [4.882, 8.044, 9.566], [3.006, 7.481, 14.922], [8.092, 7.309, 8.206], [8.317, 1.538, 9.172], [6.858, 1.599, 11.357], [5.437, 4.822, 11.522], [3.715, 9.208, 7.464], [6.997, 4.935, 11.009], [1.677, 8.854, 10.635], [5.203, 6.975, 5.822], [2.417, 5.592, 16.357], [8.313, 3.641, 7.791], [0.756, 8.988, 13.063], [1.922, 8.366, 12.155], [0.012, 2.103, 7.816], [10.039, 7.57, 9.882], [4.516, 6.73, 7.262], [3.172, 1.799, 5.942], [5.078, 5.465, 5.196], [3.427, 1.845, 7.553], [0.23, 4.881, 11.82], [9.769, 3.4, 10.099], [3.462, 0.288, 5.386], [4.916, 3.97, 7.509], [5.327, 8.501, 14.59], [5.559, 0.405, 13.375], [9.313, 2.744, 8.684], [1.606, 5.2, 12.564], [0.502, 9.185, 8.124], [3.131, 2.328, 20.138], [4.526, 4.284, 22.052], [2.05, 2.528, 23.809], [4.859, 6.033, 23.863], [10.108, 2.526, 23.864], [2.05, 6.031, 23.81], [3.122, 4.301, 18.481], [6.474, 7.826, 16.406], [3.416, 9.53, 22.336], [7.298, 9.532, 23.808], [6.004, 7.779, 23.438], [0.752, 4.276, 23.439], [4.526, 0.781, 22.052], [1.998, 7.781, 21.851], [0.751, 7.777, 23.438], [5.91, 9.564, 20.055], [8.04, 8.071, 17.976], [0.754, 0.776, 23.439], [8.667, 9.529, 22.336], [7.404, 5.922, 16.649], [5.797, 5.967, 20.066], [9.778, 0.778, 22.051], [1.579, 4.293, 19.74], [7.249, 7.777, 21.851], [0.385, 0.635, 17.87], [2.05, 9.528, 23.809], [0.554, 9.55, 19.902], [7.3, 6.032, 23.811], [9.801, 2.717, 16.149], [3.12, 9.554, 20.19], [7.027, 4.324, 19.743], [2.118, 2.571, 16.226], [3.32, 10.179, 15.196], [1.59, 7.705, 19.761], [9.122, 5.999, 17.807], [3.415, 6.033, 22.336], [6.001, 0.779, 23.439], [4.858, 9.529, 23.863], [7.296, 2.528, 23.808], [4.48, 9.576, 18.583], [9.553, 9.545, 18.522], [10.109, 6.027, 23.861], [1.998, 4.28, 21.853], [8.339, 6.107, 19.93], [8.665, 2.526, 22.337], [8.666, 6.028, 22.336], [4.856, 2.533, 23.864], [8.354, 0.77, 18.261], [5.45, 0.872, 18.463], [2.799, 7.774, 18.086], [9.776, 4.275, 22.052], [8.293, 4.087, 18.155], [3.416, 2.532, 22.336], [7.248, 0.779, 21.852], [0.319, 4.269, 18.023], [6.001, 4.281, 23.44], [9.597, 2.505, 18.34], [7.246, 4.281, 21.853], [0.589, 5.993, 19.949], [1.999, 0.782, 21.851], [9.777, 7.778, 22.049], [6.969, 7.768, 19.81], [8.421, 9.465, 20.187], [3.106, 6.182, 20.226], [6.975, 0.867, 19.781], [7.354, 0.594, 15.146], [4.527, 7.781, 22.05], [10.108, 9.527, 23.863], [1.782, 0.731, 19.705], [10.308, 6.023, 16.182], [4.322, 6.023, 18.624], [2.983, 0.558, 17.999], [4.427, 2.287, 11.94], [4.848, 6.43, 16.504], [0.882, 4.158, 15.924], [0.572, 2.439, 19.769], [5.617, 4.39, 18.083], [6.096, 4.325, 15.905], [0.451, 9.138, 15.643], [5.541, 9.607, 16.797], [9.612, 2.605, 12.799], [5.452, 0.736, 15.574], [4.435, 2.64, 18.457], [1.255, 7.41, 16.468], [9.049, 10.145, 13.563], [7.417, 3.366, 14.874], [1.38, 4.771, 14.1], [5.855, 2.682, 19.98], [5.101, 2.546, 16.394], [8.808, 1.917, 14.521], [7.122, 9.353, 13.636], [5.464, 7.748, 18.44], [1.727, 0.7, 16.23], [8.399, 2.54, 20.175], [0.463, 0.861, 14.575]]}, "run_times": ["melt and quench of 2 cells with the learned potential PET-MAD, 64 runs (167 atoms): 2,352 to 5,204 s each on 4 vCPUs (AMD EPYC, Intel Xeon).", "r²SCAN relaxation, 128 runs (167 atoms): 99 to 1,208 s each on 16 vCPUs (AMD EPYC, Intel Xeon).", "HSE06 single point, 4 runs (167 atoms): 460 to 646 s each on 16 vCPUs (AMD EPYC)."]}